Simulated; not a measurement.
{"formula": "Fe7(HPO4)4(PO4)2", "space_group": "P-1", "property": "a calculation that gave no result", "of": {"calculation": "magnetocrystalline anisotropy", "settings": {"functional": "r2SCAN", "self-consistent": false}}, "method": {"name": "magnetocrystalline anisotropy, for the crystal as relaxed in r²SCAN+U (U = 2.5 eV on Fe)", "program": "dft"}, "notes": ["The remaining notes are on the crystal's structure and ground state.", "In our tests on oxides, the gap in r²SCAN with a U missed measured ones by 0.5 eV on average, and was about as often too wide as too narrow.", "r²SCAN+U can choose the wrong magnetic order, or give one to a crystal that really has none."], "caution": "The crystal's structure or ground state is in some doubt; see the notes after the results.", "structure": {"cell": {"a": 6.606, "b": 8.024, "c": 9.445, "alpha": 103.32, "beta": 109.65, "gamma": 101.39}, "sites": [["Fe", "1a", 0, 0, 0], ["Fe", "2i", 0.0554, 0.7097, 0.5145], ["Fe", "2i", 0.2662, 0.8079, 0.2758], ["Fe", "2i", 0.3909, 0.4569, 0.1182], ["H", "2i", 0.1833, 0.8773, 0.8095], ["H", "2i", 0.3375, 0.258, 0.5806], ["P", "2i", 0.0855, 0.5812, 0.8306], ["P", "2i", 0.2263, 0.1426, 0.7779], ["P", "2i", 0.4073, 0.2215, 0.3692], ["O", "2i", 0.0157, 0.1651, 0.6613], ["O", "2i", 0.0569, 0.545, 0.6559], ["O", "2i", 0.1022, 0.7796, 0.9025], ["O", "2i", 0.1218, 0.5427, 0.1651], ["O", "2i", 0.2155, 0.9369, 0.7298], ["O", "2i", 0.2321, 0.1862, 0.9456], ["O", "2i", 0.2727, 0.0424, 0.2322], ["O", "2i", 0.2571, 0.255, 0.4693], ["O", "2i", 0.3016, 0.5416, 0.921], ["O", "2i", 0.3818, 0.7966, 0.5097], ["O", "2i", 0.4345, 0.2429, 0.7582], ["O", "2i", 0.4529, 0.3735, 0.3068]], "relaxed_in": "r²SCAN+U (U = 2.5 eV on Fe)", "starting_structure": "a measured one from the Crystallography Open Database"}, "ground_state": {"method": "r²SCAN+U", "program": "dft", "energy_above_hull_meV_per_atom": 3, "magnetic_order": "ferrimagnetic", "kind_of_order_is_decided_in_this_method": false}, "notes_on_the_results": {"notes": ["The anisotropy is not settled, since the spins' response to spin–orbit coupling comes out unstable. An unstable response may be the method's fault, or the calculated collinear order may be no minimum.", "The remaining notes are on the crystal's structure and ground state.", "The magnetic order is undecided, since the lowest states are too close to rank with confidence."]}, "run_times": {"this_calculation": ["r²SCAN single point with force-theorem magnetic anisotropy, stopped by an error, 3 runs (41 atoms, 36 k-points, spin-polarised): 2.7 to 8.3 min each on 16 vCPUs (AMD EPYC), summing to 19 min."]}}